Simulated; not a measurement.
{"formula": "Sr3LaY3Te8", "space_group": "R-3m", "property": "Bader charges", "method": {"name": "r²SCAN+rVV10, with Bader's analysis of the density", "program": "our DFT code", "known_error": "In our tests on over 100 crystals, our DFT code's and VASP's mean charges of an element differed by 0.01 e in the median, and by about 0.3 e at most, in perchlorates, where our DFT code's match a calculation with all the electrons."}, "notes": ["Sites are numbered by element in the order of the structure's list, and are given only where an element's atoms differ by 0.05 e or more.", "A Bader charge is not an oxidation state: in a salt it's usually smaller, and in an alloy it also counts how the atoms share the space.", "Our own script averages the atoms' charges, and gives any maximum of the density on a bond between two like atoms of a non-metal or metalloid to those atoms.", "Electrons between the atoms, as in an electride, count as an atom's unless the density has a maximum there.", "The values leave out spin–orbit coupling."], "structure": {"cell": {"a": 8.9, "c": 22.595}, "sites": [["Sr", "9d", 0.5, 0, 0.5], ["La", "3a", 0, 0, 0], ["Y", "9e", 0.5, 0, 0], ["Te", "6c", 0, 0, 0.256], ["Te", "18h", 0.1587, 0.8413, 0.5867]], "relaxed_in": "r²SCAN+rVV10", "starting_structure": "a calculated one from the Alexandria database"}, "values": {"mean_charges_e": {"Sr": 1.43, "La": 1.66, "Y": 1.78, "Te": -1.41}, "charges_of_unlike_sites_e": {"Te1": -1.5, "Te2": -1.38}, "mean_basin_volumes_Å3": {"Sr": 20.2, "La": 23.7, "Y": 17.1, "Te": 47.5}}, "ground_state": {"method": "r²SCAN+rVV10", "program": "our DFT code", "energy_above_hull_meV_per_atom": 41, "magnetic_order": "none"}, "notes_on_the_results": {"notes": ["The remaining notes are on the crystal's structure and ground state.", "The ground state's Fermi level lies about 0.8 eV above a gap of about 1.1 eV, with 2 electrons between them for every 15 atoms."]}, "run_times": {"this_property": ["Our DFT code, r²SCAN+rVV10 single point with Bader charges (15 atoms, 6×6×6 k-mesh): 14 s on 16 vCPUs (AMD EPYC)."]}}